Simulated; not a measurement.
{"molecule": "Al(dmae)", "what": "The cross section and rate for the ionisation of (2-dimethylaminoethoxo)aluminium by electrons, with its polarisability, in the gas", "formula": "C4H10AlNO", "ligands": {"dmae": "2-dimethylaminoethoxo"}, "about": "Each species is calculated as one molecule in vacuum, in its lowest form found. Molecules are chosen to fill series, and some have never been made.", "series": ["The ions of M(dmae), in the gas", "The ions of AlX, in the gas", "The ions of AlMeₙ(dmae), in the gas"], "method": {"structure": "The lowest form found of the neutral, a singlet, from starts that the learned potential OrbMol-v2 proposed. It was relaxed in ωB97X-D3(BJ), in PySCF.", "cross_section": "The binary-encounter-Bethe (BEB) model of Kim and Rudd (Phys. Rev. A 50, 3954), a formula with no fitted constant, on the binding and kinetic energies of Hartree–Fock orbitals from PySCF 2.15.1. Those are in def2-TZVP. The level with the largest share (96%) of the orbital that ωB97X-D3(BJ)'s ion lacks is moved to ωB97M-V's vertical ionisation energy, as is any that lies above that, and the others keep Hartree–Fock's energies, which are often too deep. The rates depend strongly on those levels, so they're rougher than the peak. It's the total over all the ions that a collision gives, but leaves out excitation followed by autoionisation. Orbitals of like energies are listed together. Atoms beyond Ne have that basis uncontracted, and SBKJC core potentials, after Huo and Kim (Chem. Phys. Lett. 319, 576). Ionisation from those cores is left out.", "on_G₀W₀'s_levels": "The same sum, on ωB97X-D3(BJ)'s orbitals in that basis, with their binding energies from PySCF's G₀W₀ (density-fitted, by analytic continuation), and with no level moved. Each estimates a band of the photoelectron spectrum, without spin–orbit coupling, though beyond about 20 eV a real band often breaks up into satellites. Levels that DFT puts deeper than 40 eV only keep DFT's energies, and are marked so. A level's make-up is Löwdin's, in the free atoms' orbitals.", "dipole_and_polarisability": "ωB97M-V without its VV10 term, in PySCF, with all electrons in x2c-TZVPPall and diffuse functions. The polarisability is the electronic part alone, from the dipole in small static fields."}, "checks_against_measurements": ["On 13 measured peak cross sections of main-group molecules (etchants, CO2 and halides of Si, Ga, Ge and Sn), BEB on Hartree–Fock's levels is off by a mean of 1.54 Å² (20.6%), and it misses the limits that were set beforehand (20% in values, 50% in their differences, and 85% of those with the right sign). Its mean signed error is -9.8%, and its largest is 3.71 Å². Its differences between related molecules are 38% off, and 10 of the 11 that are clearly not zero have the right sign. On those 13, BEB on G₀W₀'s levels is off by 22.7%, and misses the limits too. On 7 more (alcohols, oxides of nitrogen and C2H2), which are too few to judge, the two are off by 12.5% and 20.6%, or 16.1% and 19.5% with a rough value for SiMe4.", "The rates, and the cross sections away from the peak, aren't checked.", "On 240 measured photoelectron bands up to 20 eV, of 50 small closed-shell molecules with no metal (matched in order), G₀W₀ is off by a mean of 0.24 eV (1.6%) and at most 1.0 eV, which passes the limit of 3% that was set beforehand. On 58 measured first bands of closed shells, many with heavy atoms, G₀W₀ is off by a mean of 0.15 eV (1.3%) and at most 0.5 eV, which passes the limit of 3% that was set beforehand. Radicals' aren't checked.", "On 16 measured polarisabilities (of hydrides, halides, three metallocenes and OsO4), ωB97M-V is off by a mean of 0.31 Å³ (3.6%), which passes the limit of 6% that was set beforehand, as do its trends. It had no case like this one, so this counts as unchecked."], "vertical_ionisation_energy_eV": {"ωB97M-V": 7.25, "PBE0-D3(BJ)": 7.05, "r²SCAN-D4": 6.93, "B2GP-PLYP-D3(BJ)": 7.07, "CCSD(T)": 7.21}, "Hartree–Fock_orbitals_[binding_eV,kinetic_eV,electrons]": [[7.0, 12.8, 2, "moved to the ionisation energy"], [11.3, 49.3, 2], [11.7, 49.8, 2], [12.2, 43.2, 2], [14.2, 36.5, 2], [14.5, 40.9, 2], [14.9, 30.9, 2], [15.7, 29.2, 2], [15.9, 40.5, 2], [16.1, 34.7, 2], [16.9, 34.0, 2], [17.9, 34.2, 2], [18.8, 29.0, 4], [21.9, 39.2, 2], [24.2, 39.9, 2], [26.8, 36.8, 2], [27.5, 40.9, 2], [34.3, 52.3, 2], [35.7, 62.2, 2], [306.8, 436.0, 8], [424.6, 601.9, 2], [558.0, 794.4, 2]], "BEB_cross_section_Å²": {"8 eV": 0.36, "10 eV": 1.3, "12 eV": 2.13, "15 eV": 3.65, "20 eV": 6.85, "30 eV": 11.8, "50 eV": 16.0, "70 eV": 16.8, "100 eV": 16.3, "200 eV": 12.9, "500 eV": 7.58, "1000 eV": 4.6}, "its_peak": {"eV": 72, "Å²": 16.8}, "BEB_rate_coefficient_for_Maxwellian_electrons_m³_per_s": {"kT = 2 eV": {"value": 1.3e-15, "with_the_methods'_highest_and_lowest_ionisation_energies": [1.3e-15, 1.7e-15]}, "kT = 3 eV": {"value": 6.6e-15, "with_the_methods'_highest_and_lowest_ionisation_energies": [6.6e-15, 7.7e-15]}, "kT = 5 eV": {"value": 3e-14, "with_the_methods'_highest_and_lowest_ionisation_energies": [3e-14, 3.3e-14]}, "kT = 10 eV": {"value": 1.3e-13, "with_the_methods'_highest_and_lowest_ionisation_energies": [1.3e-13, 1.3e-13]}}, "on_G₀W₀'s_levels": {"G₀W₀_levels_[binding_eV,kinetic_eV,electrons,make-up]": [[7.3, 15.8, 2, "59% Al 3s, 24% Al 3p"], [10.1, 51.7, 2, "67% O 2p"], [10.3, 56.2, 2, "56% O 2p"], [11.1, 39.9, 2, "28% N 2p"], [13.3, 36.0, 2, "49% C 2p, 32% H 1s"], [13.5, 41.0, 2, "48% C 2p, 21% H 1s"], [14.0, 31.6, 2, "55% C 2p, 38% H 1s"], [14.7, 39.1, 2, "41% C 2p, 30% O 2p"], [14.8, 32.7, 4, "55% C 2p, 29% H 1s"], [15.6, 34.2, 2, "49% C 2p, 21% H 1s"], [16.6, 35.0, 2, "47% C 2p"], [17.2, 29.0, 4, "50% C 2p, 20% N 2p"], [19.7, 40.4, 2, "30% H 1s, 25% C 2p"], [21.5, 41.1, 2, "31% C 2s, 28% H 1s"], [23.8, 37.9, 2, "46% C 2s, 30% H 1s"], [24.1, 42.4, 2, "46% C 2s, 20% H 1s"], [29.2, 59.1, 2, "30% O 2s, 25% N 2s"], [30.2, 55.6, 2, "31% O 2s, 23% C 2s"], [280.8, 435.5, 8, "99% C 1s", "DFT's"], [393.4, 601.4, 2, "100% N 1s", "DFT's"], [521.6, 793.8, 2, "100% O 1s", "DFT's"]], "BEB_cross_section_Å²": {"8 eV": 0.313, "10 eV": 1.16, "12 eV": 2.28, "15 eV": 4.14, "20 eV": 8.05, "30 eV": 13.7, "50 eV": 18.2, "70 eV": 19.0, "100 eV": 18.3, "200 eV": 14.4, "500 eV": 8.39, "1000 eV": 5.07}, "its_peak": {"eV": 70, "Å²": 19.0}, "BEB_rate_coefficient_for_Maxwellian_electrons_m³_per_s": {"kT = 2 eV": 1.3e-15, "kT = 3 eV": 7.1e-15, "kT = 5 eV": 3.4e-14, "kT = 10 eV": 1.5e-13}, "agreement": "Its first level, at 7.27 eV, is within 1% of ωB97M-V's vertical ionisation energy. Its peak is 13% above that on Hartree–Fock's levels, and its rate at kT = 3 eV is 7% above theirs."}, "in_ωB97M-V": {"dipole_moment_D": 4.94, "mean_polarisability_Å³": 15.6}, "atoms_in_ωB97X-D3(BJ)_Å": "Al 0.000 0.000 0.000; O -0.756 -0.334 -1.551; C -0.469 -1.453 -2.338; C 0.903 -2.010 -1.947; N 1.030 -1.983 -0.481; C 0.208 -3.008 0.167; C 2.421 -2.065 -0.035; H -0.453 -1.191 -3.412; H -1.251 -2.229 -2.218; H 1.073 -3.027 -2.349; H 1.685 -1.348 -2.350; H 0.539 -4.027 -0.107; H 0.275 -2.892 1.259; H -0.845 -2.886 -0.124; H 2.885 -3.029 -0.318; H 3.001 -1.245 -0.483; H 2.461 -1.956 1.058", "run_times": ["ωB97X-D3(BJ) relaxations of a neutral species, with its vibrations, and its single points in four functionals and with spin–orbit coupling, and its ions at that structure, its Hartree–Fock orbitals and its dipole in small fields, in PySCF (17 atoms): 477 s on 8 vCPUs (AMD EPYC).", "ωB97X-D3(BJ) single points of a neutral and its cation, with the neutral's Hartree–Fock orbitals and G0W0 levels, in PySCF (17 atoms): 108 s on 8 vCPUs (AMD EPYC)."]}